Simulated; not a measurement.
{"formula": "C28H28CoN2O12", "space_group": "P-1", "property": "electric field gradients and quadrupole couplings", "method": {"name": "r²SCAN+rVV10", "program": "dft", "known_error": "In our tests on 74 crystals, none a known magnet or with a U, 83 quadrupole couplings lay typically 10% from the measured ones, but small ones can be far off, and in four salts with nearly degenerate d orbitals Fe's Mössbauer splittings were mostly 1.6 to 3 times too large."}, "notes": ["The gradients are for atoms at rest. Vzz is the tensor's principal value of largest size. A coupling is the size of eQVzz/h, for the isotope's tabulated quadrupole moment Q (Stone, IAEA, INDC(NDS)-0833, 2021). A site's number counts its element's sites in the structure's order.", "The gradients are those of the magnetic state, whose order, uneven filling of the orbitals or slight distortion can give a site a gradient or an asymmetry that the structure's symmetry forbids. Where it makes a site's atoms differ, the largest is given. An NQR line leaves out the hyperfine field of that order, which would split it.", "Our tests had no ²H, and no ¹⁴N in a molecule. Where water or a CH₃, NH₃ or NH₄ group turns, a measured coupling is an average, and can be far smaller.", "The remaining notes are on the crystal's structure and ground state.", "Without a U, the gap in r²SCAN+rVV10 of a compound with moments on an open d shell can be several times too narrow.", "r²SCAN+rVV10 can choose the wrong magnetic order, or give one to a crystal that really has none."], "caution": "Some of these results are doubtful; see the notes after them.", "structure": {"cell": {"a": 7.37, "b": 7.73, "c": 10.75, "alpha": 89.87, "beta": 82.28, "gamma": 85.03}, "sites": [["N", "2i", 0.4701, 0.7605, 0.1957], ["H", "2i", 0.0081, 0.8609, 0.7937], ["H", "2i", 0.0658, 0.6196, 0.1044], ["H", "2i", 0.0833, 0.1522, 0.4823], ["H", "2i", 0.0989, 0.4186, 0.1027], ["H", "2i", 0.1439, 0.7481, 0.8676], ["H", "2i", 0.1918, 0.3786, 0.3371], ["H", "2i", 0.1996, 0.4495, 0.7934], ["H", "2i", 0.2703, 0.8902, 0.5313], ["H", "2i", 0.3091, 0.6752, 0.6509], ["H", "2i", 0.349, 0.2171, 0.9684], ["H", "2i", 0.4051, 0.5112, 0.2314], ["H", "2i", 0.4195, 0.1033, 0.3866], ["H", "2i", 0.441, 0.4205, 0.9477], ["H", "2i", 0.4536, -0.0104, 0.8314], ["Co", "1a", 0, 0, 0], ["C", "2i", 0.0792, 0.1393, 0.7342], ["C", "2i", 0.1359, 0.2658, 0.5185], ["C", "2i", 0.1371, 0.2832, 0.6477], ["C", "2i", 0.1987, 0.3932, 0.4368], ["C", "2i", 0.1971, 0.434, 0.6935], ["C", "2i", 0.2588, 0.562, 0.6122], ["C", "2i", 0.2621, 0.543, 0.4825], ["C", "2i", 0.331, 0.6788, 0.3973], ["C", "2i", 0.3335, 0.8503, 0.4376], ["C", "2i", 0.3764, 0.7867, 0.9848], ["C", "2i", 0.4002, 0.639, 0.2729], ["C", "2i", 0.4132, 0.9708, 0.3569], ["C", "2i", 0.4814, 0.9235, 0.2355], ["C", "2i", 0.4734, 0.2812, 0.9371], ["O", "2i", 0.0126, 0.7907, 0.8725], ["O", "2i", 0.0378, 0.0026, 0.6862], ["O", "2i", 0.0798, 0.1648, 0.8513], ["O", "2i", 0.1617, 0.5244, 0.0911], ["O", "2i", 0.269, 0.9132, 0.0309], ["O", "2i", 0.3786, 0.7162, 0.8798]], "relaxed_in": "r²SCAN+rVV10", "starting_structure": "a measured one from the Crystallography Open Database"}, "values": {"sites": {"N": {"Vzz_1e21_V_per_m2": -2.08, "asymmetry": 0.12, "isotope": "14N", "quadrupole_coupling_size_MHz": 1.03, "highest_NQR_line_MHz": 0.805}, "H1": {"Vzz_1e21_V_per_m2": 2.46, "asymmetry": 0.1, "isotope": "2H", "quadrupole_coupling_size_MHz": 0.17, "highest_NQR_line_MHz": 0.131}, "H2": {"Vzz_1e21_V_per_m2": 3.85, "asymmetry": 0.12, "isotope": "2H", "quadrupole_coupling_size_MHz": 0.266, "highest_NQR_line_MHz": 0.208}, "H3": {"Vzz_1e21_V_per_m2": 2.76, "asymmetry": 0.02, "isotope": "2H", "quadrupole_coupling_size_MHz": 0.191, "highest_NQR_line_MHz": 0.144}, "H4": {"Vzz_1e21_V_per_m2": 3.74, "asymmetry": 0.13, "isotope": "2H", "quadrupole_coupling_size_MHz": 0.258, "highest_NQR_line_MHz": 0.202}, "H5": {"Vzz_1e21_V_per_m2": 3.1, "asymmetry": 0.08, "isotope": "2H", "quadrupole_coupling_size_MHz": 0.214, "highest_NQR_line_MHz": 0.165}, "H6": {"Vzz_1e21_V_per_m2": 2.81, "asymmetry": 0.07, "isotope": "2H", "quadrupole_coupling_size_MHz": 0.194, "highest_NQR_line_MHz": 0.149}, "H7": {"Vzz_1e21_V_per_m2": 2.82, "asymmetry": 0.02, "isotope": "2H", "quadrupole_coupling_size_MHz": 0.195, "highest_NQR_line_MHz": 0.147}, "H8": {"Vzz_1e21_V_per_m2": 2.68, "asymmetry": 0.05, "isotope": "2H", "quadrupole_coupling_size_MHz": 0.185, "highest_NQR_line_MHz": 0.141}, "H9": {"Vzz_1e21_V_per_m2": 2.85, "asymmetry": 0.07, "isotope": "2H", "quadrupole_coupling_size_MHz": 0.197, "highest_NQR_line_MHz": 0.151}, "H10": {"Vzz_1e21_V_per_m2": 2.63, "asymmetry": 0.09, "isotope": "2H", "quadrupole_coupling_size_MHz": 0.182, "highest_NQR_line_MHz": 0.14}, "H11": {"Vzz_1e21_V_per_m2": 2.71, "asymmetry": 0.12, "isotope": "2H", "quadrupole_coupling_size_MHz": 0.187, "highest_NQR_line_MHz": 0.146}, "H12": {"Vzz_1e21_V_per_m2": 2.88, "asymmetry": 0.05, "isotope": "2H", "quadrupole_coupling_size_MHz": 0.199, "highest_NQR_line_MHz": 0.152}, "H13": {"Vzz_1e21_V_per_m2": 2.67, "asymmetry": 0.1, "isotope": "2H", "quadrupole_coupling_size_MHz": 0.184, "highest_NQR_line_MHz": 0.143}, "H14": {"Vzz_1e21_V_per_m2": 2.83, "asymmetry": 0.08, "isotope": "2H", "quadrupole_coupling_size_MHz": 0.196, "highest_NQR_line_MHz": 0.151}, "Co": {"Vzz_1e21_V_per_m2": 11.0, "asymmetry": 0.22, "Vzz_axis": "at 53° to its shortest bond (to O)", "isotope": "59Co", "quadrupole_coupling_size_MHz": 112, "highest_NQR_line_MHz": 23.9}, "C1": {"Vzz_1e21_V_per_m2": 3.58, "asymmetry": 0.37}, "C2": {"Vzz_1e21_V_per_m2": 3.49, "asymmetry": 0.08}, "C3": {"Vzz_1e21_V_per_m2": 2.53, "asymmetry": 0.43}, "C4": {"Vzz_1e21_V_per_m2": 2.81, "asymmetry": 0.16}, "C5": {"Vzz_1e21_V_per_m2": 3.37, "asymmetry": 0.05}, "C6": {"Vzz_1e21_V_per_m2": 2.77, "asymmetry": 0.16}, "C7": {"Vzz_1e21_V_per_m2": 2.57, "asymmetry": 0.58}, "C8": {"Vzz_1e21_V_per_m2": 2.66, "asymmetry": 0.19}, "C9": {"Vzz_1e21_V_per_m2": 4.09, "asymmetry": 0.12}, "C10": {"Vzz_1e21_V_per_m2": 3.62, "asymmetry": 0.18}, "C11": {"Vzz_1e21_V_per_m2": -3.49, "asymmetry": 0.68}, "C12": {"Vzz_1e21_V_per_m2": 3.02, "asymmetry": 0.08}, "C13": {"Vzz_1e21_V_per_m2": -3.52, "asymmetry": 0.61}, "C14": {"Vzz_1e21_V_per_m2": 4.1, "asymmetry": 0.28}, "O1": {"Vzz_1e21_V_per_m2": 9.4, "asymmetry": 0.98, "isotope": "17O", "quadrupole_coupling_size_MHz": 5.82, "highest_NQR_line_MHz": 1.55}, "O2": {"Vzz_1e21_V_per_m2": -12.5, "asymmetry": 0.52, "isotope": "17O", "quadrupole_coupling_size_MHz": 7.72, "highest_NQR_line_MHz": 2.21}, "O3": {"Vzz_1e21_V_per_m2": -11.2, "asymmetry": 0.89, "isotope": "17O", "quadrupole_coupling_size_MHz": 6.92, "highest_NQR_line_MHz": 1.86}, "O4": {"Vzz_1e21_V_per_m2": -14.2, "asymmetry": 0.85, "isotope": "17O", "quadrupole_coupling_size_MHz": 8.77, "highest_NQR_line_MHz": 2.38}, "O5": {"Vzz_1e21_V_per_m2": -12.3, "asymmetry": 0.67, "isotope": "17O", "quadrupole_coupling_size_MHz": 7.62, "highest_NQR_line_MHz": 2.13}, "O6": {"Vzz_1e21_V_per_m2": -12.4, "asymmetry": 0.53, "isotope": "17O", "quadrupole_coupling_size_MHz": 7.66, "highest_NQR_line_MHz": 2.19}}}, "ground_state": {"method": "r²SCAN+rVV10", "program": "dft", "energy_above_hull_meV_per_atom": 163, "magnetic_order": "ferromagnetic", "kind_of_order_is_decided_in_this_method": false}, "notes_on_the_results": {"notes": ["By Löwdin's projections, Co's d orbitals hold 7.25 electrons, and dxy + dx²−y² − (dxz + dyz)/2 − dz² is +0.37, with z along the axis of Vzz. These counts move charge from anions to cations, so they compare only between sites with like neighbours, and to about 0.03 electron. A positive imbalance makes Vzz more positive, but uneven p orbitals, which aren't counted, often outweigh it.", "Where the asymmetry is near 1, Vzz's sign and axis say little.", "The remaining notes are on the crystal's structure and ground state.", "Its volume ends 5% smaller than in the measured structure from which it began. The calculation leaves out thermal and zero-point expansion.", "The magnetic order is undecided, since the lowest states are too close to rank with confidence. The spins lie 7.4 Å or more apart and hardly couple, so they would be paramagnetic at all but the lowest temperatures."]}, "run_times": {"this_property": ["r²SCAN+rVV10 single point with electric field gradients, with its SCF unconverged (71 atoms, 90 k-points, spin-polarised): 11 min on 16 vCPUs (AMD EPYC).", "r²SCAN+rVV10 single point with electric field gradients (71 atoms, 90 k-points, spin-polarised): 3.2 min on 16 vCPUs (AMD EPYC).", "r²SCAN+rVV10 single point, with its SCF unconverged (71 atoms, 90 k-points, spin-polarised): 12 min on 16 vCPUs (AMD EPYC).", "r²SCAN+rVV10 single point (71 atoms, 90 k-points, spin-polarised): 10 min on 32 vCPUs (AMD EPYC).", "Together these used 12 vCPU-hours."]}}